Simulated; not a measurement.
{"formula": "Ba4Ge3S9Cl2", "space_group": "P6_3", "property": "spin–orbit splittings at the band edges", "method": {"name": "r²SCAN with spin–orbit coupling", "program": "dft", "known_error": "In our tests on 11 semiconductors with no atom heavier than tellurium, r²SCAN's split-off energies were typically 5% under the measured ones (in Carrier and Wei, arXiv:cond-mat/0403409), while its gaps are usually too narrow, and its spin splittings have had only one test against measurement (Sakano et al., arXiv:1205.3005)."}, "notes": ["The bands, and so the gap, were made self-consistent with spin–orbit coupling, with no atom moved.", "Coordinates of k are in the reciprocal axes of the conventional cell.", "The remaining notes are on the crystal's structure and ground state.", "The gap in r²SCAN+rVV10 is typically 20 to 30% too narrow, by our tests."], "values": {"r²SCAN_gap_without_the_coupling_eV": 3.07, "r²SCAN_gap_with_the_coupling_eV": 3.06, "valence_top_at": "near k = (0.33, 0.21, 0)", "conduction_bottom_at": "Γ", "valence_spin_splitting_meV": 19, "valence_spin_splitting_coefficient_α_eV_Å": 0.08, "conduction_spin_splitting_meV": 0, "conduction_spin_splitting_coefficient_α_eV_Å": "under 0.05"}, "measured": ["Measured: band gap 2.91 eV (hexagonal)."], "structure": {"cell": {"a": 9.787, "c": 12.058}, "sites": [["Ba", "2b", "1/3", "2/3", 0], ["Ba", "6c", 0.076, 0.3294, 0.6836], ["Ge", "6c", 0.1154, 0.4459, 0.3524], ["S", "6c", 0.0707, 0.7535, 0.9393], ["S", "6c", 0.0863, 0.4241, 0.1738], ["S", "6c", 0.1147, 0.6635, 0.4164], ["Cl", "2a", 0, 0, 0.2196], ["Cl", "2b", "1/3", "2/3", 0.7411]], "relaxed_in": "r²SCAN+rVV10", "starting_structure": "a measured one from the Crystallography Open Database"}, "ground_state": {"method": "r²SCAN+rVV10", "program": "dft", "energy_above_hull_meV_per_atom": 0, "magnetic_order": "none"}, "notes_on_the_results": {"notes": ["Without the coupling, neither edge is a threefold level that lies clear of the other bands, so no split-off energy is given.", "Spins at the valence edge: the band's two branches lie 19 meV apart. The edge lies 0.142 Å⁻¹ from M, where time reversal makes them meet, and 4.9 meV higher than the band there. Near M they part by 2αk, with a linear coefficient α of 0.08 eV Å along [2 −3 0], under 0.05 roughly along [1 1 0], and next to nothing at right angles to both. The spins turn the opposite way to k as k goes round the point, in Dresselhaus's pattern. Their component along any one axis makes up at most 88% of their squared length, with each direction of k weighted by its splitting squared. The points that are equivalent to it, or nearly, have other axes, and over them all the share is 49%. Rashba's pattern makes up 9% of the spins' squared length, with the same weights.", "Spins at the conduction edge: the band's two branches lie within 1 meV of each other. Near Γ they have no splitting that is linear in k, or one with a coefficient under 0.05 eV Å. The fit gives about 0.036, which is too small to be resolved here."]}, "run_times": {"this_property": ["r²SCAN single point (36 atoms, 18 k-points): 22 s on 4 vCPUs (AMD EPYC).", "r²SCAN single point (36 atoms, 48 k-points): 14 s on 16 vCPUs (AMD EPYC).", "r²SCAN single point with band energies, 2 runs (36 atoms, 18 k-points): 35 s (bands at 26 k-points) and 44 s (bands at 36 k-points) on 16 vCPUs (AMD EPYC).", "r²SCAN+SOC single point with band energies (36 atoms, 18 k-points, with a search for the band edges over many further k-points): 2.9 min on 16 vCPUs (AMD EPYC).", "Together these used 73 vCPU-minutes."]}}